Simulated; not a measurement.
{"formula": "V3WAl2C2", "space_group": "P3m1", "property": "relaxed structure and formation energy", "method": {"name": "r²SCAN", "program": "dft", "known_error": "On alloys and other crystals with few anions or none in our tests, it missed measured formation enthalpies by 0.05 eV per atom and volumes by 1.5% on average. Its competing phases and elements may have used any of our builds. Put on one zero, their energies agreed within 0.13 meV per atom in nine of ten, but about one magnetic run in fifty ended in another state."}, "notes": ["A learned potential took the relaxation's first steps, and DFT finished it. No distortion of lower symmetry was looked for, except any that an order of spins or orbitals brings, so the crystal may be unstable against one.", "The values with spin–orbit coupling rest on a further run, with no atom moved. All the others leave it out.", "The hull is built from a list of measured and predicted phases of these elements, in the same method. Most of those were relaxed by a learned potential and then loosely by DFT, which in a few left the potential's cell as it was.", "In our tests the cohesive energies of 22 transition metals missed by 0.4 eV per atom on average, and a compound carries its elements' errors in proportion.", "The states at the Fermi level are averaged over about 0.1 eV.", "A label such as V1 counts that element's sites, in the structure's order.", "The formation energy is relative to bcc V, bcc W, fcc Al and graphite.", "Our list of phases has no other structure of this formula, so none was compared."], "values": {"formation_energy_eV_per_atom": -0.457, "energy_above_hull_meV_per_atom": 45, "cohesive_energy_eV_per_atom": 6.01, "band_gap_eV": 0.0, "states_at_fermi_level_per_eV_per_atom": 0.53, "unenhanced_sommerfeld_coefficient_mJ_per_K2_per_mol_of_atoms": 1.25, "density_g_per_cm3": 7.06, "volume_Å3_per_atom": 12.18, "magnetic_order": "none", "formation_energy_with_spin_orbit_eV_per_atom": -0.452, "band_gap_with_spin_orbit_eV": 0.0, "states_at_fermi_level_with_spin_orbit_per_eV_per_atom": 0.52, "dimensions_of_bonding": 3, "is_polar": true, "nearest_neighbours_Å": {"V–C": 2.01, "W–C": 2.11, "V–Al": 2.72}, "neighbours": {"V1": "3 C at 2.01 Å, 3 Al at 2.72 Å, 3 W at 2.90 Å and 6 V at 2.92 Å", "V2 and V3": "3 C at 2.02 Å, 3 Al at 2.72 to 2.73 Å and 9 V at 2.78 to 2.92 Å", "W": "3 C at 2.11 Å, 3 Al at 2.78 Å, 3 V at 2.90 Å and 6 W at 2.92 Å", "Al1": "3 V at 2.72 Å, 3 W at 2.78 Å and 6 Al at 2.92 Å [anticuboctahedron]", "Al2": "6 V (3 at 2.72 and 3 at 2.73 Å) and 6 Al at 2.92 Å [anticuboctahedron]", "C1": "6 V at 2.02 Å [CV₆ octahedron]", "C2": "3 V at 2.01 Å and 3 W at 2.11 Å [CV₃W₃ octahedron]"}, "lowest_mixture_of_other_formulas": [{"formula": "V12Al3C8", "space_group": "P6_3/mcm", "share_of_atoms": 0.719, "formation_energy_eV_per_atom": -0.636, "structure_is_from": "the Materials Project"}, {"formula": "W3Al8", "space_group": "C2/m", "share_of_atoms": 0.18, "formation_energy_eV_per_atom": -0.2, "structure_is_by_analogy": true}, {"formula": "W3Al", "space_group": "Pm-3n", "share_of_atoms": 0.101, "formation_energy_eV_per_atom": -0.082, "structure_is_by_analogy": true}], "energy_above_that_mixture_meV_per_atom": 45}, "structure": {"cell": {"a": 2.919, "c": 13.21}, "sites": [["V", "1a", 0, 0, 0], ["V", "1a", 0, 0, 0.324], ["V", "1b", "1/3", "2/3", 0.4918], ["W", "1b", "1/3", "2/3", 0.821], ["Al", "1a", 0, 0, 0.6536], ["Al", "1b", "1/3", "2/3", 0.1616], ["C", "1c", "2/3", "1/3", 0.4078], ["C", "1c", "2/3", "1/3", 0.9174]], "relaxed_in": "r²SCAN", "before_relaxation": {"source": "a calculated one, made by putting other elements into a structure from the Materials Project or the Crystallography Open Database and relaxing it with the learned potential PET-OMat", "space_group": "P3m1", "cell": {"a": 2.947, "c": 13.209}, "sites": [["V", "1a", 0, 0, 0], ["V", "1a", 0, 0, 0.3252], ["V", "1b", "1/3", "2/3", 0.4925], ["W", "1b", "1/3", "2/3", 0.8231], ["Al", "1a", 0, 0, 0.655], ["Al", "1b", "1/3", "2/3", 0.1627], ["C", "1c", "2/3", "1/3", 0.4084], ["C", "1c", "2/3", "1/3", 0.9193]]}}, "notes_on_the_results": {"notes": ["Through its 3 C, V1 shares edges with 3 W, and corners with 6 V (V–C–V 93°) and 3 W. Through their 3 C, V2 and V3 each share edges with 3 V, and corners with 9 V (V–C–V 93 to 180°). Through its 3 C, W shares edges with 3 V, and corners with 3 V and 6 W (W–C–W 87°). That count leaves out Al.", "No lower state came from starting with parallel or opposed spins."]}, "run_times": {"relaxation_and_ground_state": ["r²SCAN single point, 8 runs (8 atoms): from 11 s (432 k-points, light settings) to 23 s (432 k-points, spin-polarised, light settings) on 4 vCPUs (Intel Xeon), summing to 2.3 min.", "r²SCAN single point, 3 runs (spin-polarised, light settings): from 24 s (16 atoms, 216 k-points) to 57 s (32 atoms, 108 k-points) on 16 vCPUs (Intel Xeon), summing to 1.8 min.", "r²SCAN relaxation (8 atoms, 441 k-points, 5 steps): 21 s on 4 vCPUs (Intel Xeon).", "r²SCAN single point with band energies (8 atoms, 576 k-points, bands at 259 k-points): 13 s on 16 vCPUs (Intel Xeon).", "r²SCAN single point with density of states (8 atoms, 225 k-points, 1,800-point k-mesh for the density of states): 22 s on 4 vCPUs (Intel Xeon).", "r²SCAN+SOC single point with density of states (8 atoms, 225 k-points, 1,800-point k-mesh for the density of states): 21 s on 16 vCPUs (Intel Xeon).", "Together these used 51 vCPU-minutes."]}}